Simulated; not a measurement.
{"step": "IrO(Me-amd)* → Ir(Me-amd)* + O*", "abbreviations": {"Me-amd": "N,N'-dimethylacetamidinate, C4H9N2"}, "face": "Ir(111)", "about": "Part of a network of reactions for the thermal atomic layer deposition of Ir on itself. The slab was cut from the crystal at rev-vdW-DF2's lattice (a = 3.859 Å), and is 11.1 Å thick, with its lowest 67% of atoms held. In rev-vdW-DF2's tests of this slab with Cl, CO and an adatom, a finer k-mesh than the energies' moved an energy of adsorption by up to 0.02 eV (1.0%), a wider cell (where the site was the same) by 0.05 eV (2.3%), and more held layers by 0.06 eV (2.9%), where the percentages are of those energies' mean size.", "method": "Plane-wave PAW DFT in our DFT code. rev-vdW-DF2 made the structures and vibrations, from starts that learned potentials proposed, and r²SCAN+rVV10, optB88-vdW and RPBE are single points on those structures. optB88-vdW is close kin to rev-vdW-DF2, so their agreement shows little, and RPBE has no dispersion, so it binds large fragments too weakly. A star marks what is adsorbed. Each fragment is alone in its cell on a clean face, where a film that grows is crowded and rough. Energies are electronic, with no zero-point energy unless they say so. The slab is Ir96, with its lowest 64 atoms held, in a cell of 1.03 nm² by 30 Å, with a dipole correction. Its k-mesh is 2×2 shifted for structures and 3×3 shifted for energies, which are extrapolated from a Gaussian smearing of 0.2 eV. Each energy had a search for lower electronic states. rev-vdW-DF2's also tested for a magnet, and the other methods have spin only where it found one. Wavenumbers are with the slab held still, so by the reduced mass the stretch of a bond to one of its atoms is too low, by up to about half where that atom is much the lighter. Reactants and products are each at their lowest found, and apart, from runs that aren't among those timed here. Atoms count as bonded within 1.22 times the sum of their covalent radii plus 0.1 Å, and hollows of different stacking aren't told apart.", "search": "The learned potential PET-MAD began 18 scans and 40 guesses with the bonds half made, and refined the lowest, which it also tried at 24 other places. Another learned potential climbed from 32 copies of the lowest tops. A second search began from a low pose of IrO(Me-amd)* that DFT had relaxed, and DFT also tried pulling that apart. DFT tried 4 of the lowest paths, and a lower one may exist. Moves between sites and conformers are taken to be faster than the step. One calculator jumped between all these structures, which is the likely cause of any warning on its trajectory's energy.", "known_errors": ["Against 15 barriers of small molecules on Ru, Rh, Ir and NiAl, derived from measurements (three are those of functionals that match molecular beams, one of them RPBE), the mean absolute error was 0.41 eV (46% of the mean size) in rev-vdW-DF2, 0.50 (55%) in r²SCAN+rVV10, 0.35 (39%) in optB88-vdW and 0.16 (18%) in RPBE. On average rev-vdW-DF2 put the 7 from the gas 0.56 eV (77%) too low, the 5 splittings on the surface 0.29 eV (31%) too low and the 3 recombinations 0.28 eV (22%) too high. In rev-vdW-DF2, 29 differences between them of over 0.2 eV (0.87 on average) were 58% off, and 86% had the right sign. So rev-vdW-DF2 missed our pass mark (0.2 eV and 25%, with differences under 50% off and 85% right in sign). RPBE met it. Trends between faces are barely tested. No measured case had a halogen, a precursor or a large ligand, or was on Mo or a silicide.", "In all 26 whole reactions that were checked against tabulated enthalpies (of metal halides, carbonyls and RuO₄), all four methods put the way from the gaseous precursor to the film too far uphill, by a mean 1.6 to 1.9 eV a molecule (47% to 57% of the mean size). Their spread doesn't show this error, and how it's shared among the steps is unknown.", "A random 162 steps were searched again on PET-MAD alone, about three times as hard and from another seed. In rev-vdW-DF2 its top was over 0.1 eV lower (about 14% of a typical barrier) in 24, and that much higher in 11. Only 10 of the lower ones were converged saddles that lead to the products, and those were at most 0.5 eV lower.", "As a test of the program alone, VASP made r²SCAN+rVV10 single points on the same structures for 1099 steps of smaller fragments without spin. Its barriers differed from our DFT code's by a mean 0.004 eV (0.6% of their mean size), and by at most 0.03."], "outcome": "The top is a saddle that was converged on DFT's forces, with a negative curvature along its mode. DFT relaxations from its two sides gave the structures before and after it. Those could stop at 0.05 eV/Å, so either may be a shelf and no true minimum.", "top_above_the_reactants_eV": {"rev-vdW-DF2": 1.08, "r²SCAN+rVV10": 1.22, "optB88-vdW": 1.03, "RPBE": 0.65, "range": "0.57 eV, 57% of their mean size (0.19 eV without RPBE)"}, "reaction_energy_eV": {"rev-vdW-DF2": 0.3, "r²SCAN+rVV10": 0.34, "optB88-vdW": 0.26, "RPBE": -0.17, "range": "0.51 eV, 191% of their mean size (0.08 eV without RPBE)", "signs": "differ, but only by RPBE's"}, "rates": {"about": "By transition-state theory, at kT/h over the highest in free energy of the top and the two sides, with no tunnelling, diffusion or count of equivalent paths. Where two fragments meet, a constant is per site, and is to be multiplied by both coverages. The adsorbate's atoms vibrate harmonically on a rigid slab, with imaginary modes and those under 50 cm⁻¹ raised to that, which understates the entropy of what is loosely bound.", "°C": [200, 300, 400], "forward": {"rev-vdW-DF2_zero_point_change_to_the_top_eV": -0.07, "rev-vdW-DF2_prefactor_over_the_top_at_300_°C_per_s": "1.2e+14", "log10_rate_constant_per_s": {"rev-vdW-DF2": [3.3, 5.2, 6.6], "r²SCAN+rVV10": [1.8, 4.0, 5.6], "optB88-vdW": [3.7, 5.6, 6.9], "RPBE": [7.9, 9.0, 9.8], "range": [6.1, 5.0, 4.2], "range_without_RPBE": [1.9, 1.6, 1.3]}}, "backward": {"rev-vdW-DF2_zero_point_change_to_the_top_eV": -0.02, "rev-vdW-DF2_prefactor_over_the_top_at_300_°C_per_s": "7.9e+12", "log10_rate_constant_per_s": {"rev-vdW-DF2": [4.8, 6.2, 7.3], "r²SCAN+rVV10": [3.8, 5.4, 6.6], "optB88-vdW": [4.9, 6.3, 7.3], "RPBE": [4.4, 6.0, 7.0], "range": [1.1, 0.9, 0.7], "range_without_RPBE": [1.1, 0.9, 0.7]}}}, "in_rev-vdW-DF2": {"apart": {"IrO(Me-amd)*": "Ir to 3 Ir; N to 1 Ir (×2)", "Ir(Me-amd)*": "Ir to 3 Ir", "O*": "O to 3 Ir"}, "along_the_path": {"before": {"eV_against_the_top_on_the_structures_mesh": -0.19, "parting_Ir1–O17_Å": 2.04, "bonded": "Ir to 3 Ir; O to 2 Ir"}, "top": {"eV_against_the_top_on_the_structures_mesh": 0.0, "parting_Ir1–O17_Å": 2.51, "bonded": "Ir to 3 Ir; O to 2 Ir"}, "after": {"eV_against_the_top_on_the_structures_mesh": -0.45, "parting_Ir1–O17_Å": 3.38, "bonded": "Ir to 3 Ir; O to 3 Ir"}}, "at_the_top": {"bonds_to_the_slab_Å": {"Ir1–Ir(s)": [2.48, 2.49, 2.65], "O17–Ir(s)": [2.0, 2.02]}, "own_bonds_Å": {"Ir1–N6": 2.04, "C2–N6": 1.44, "Ir1–C7": 2.47, "N6–C7": 1.34, "C7–C8": 1.49, "Ir1–N12": 2.05, "C7–N12": 1.34, "N12–C13": 1.45}, "bader_charge_e": -0.36, "bader_charges_e": {"Ir1": 0.54, "C2": 0.35, "N6": -1.05, "C7": 0.97, "C8": 0.02, "N12": -1.05, "C13": 0.35, "O17": -0.76}, "work_function_eV": {"clean": 5.75, "with_it": 4.06}, "d_band_centre_of_the_bonded_atoms_when_clean_eV": -2.13, "largest_move_of_a_slab_atom_Å": 0.13, "wavenumbers_cm-1": "177i 41 48 63 76 82 88 127 133 138 165 189 221 230 267 323 331 393 499 529 553 562 780 901 1001 1038 1068 1084 1115 1133 1196 1345 1359 1387 1403 1409 1418 1423 1433 1443 1465 1492 2870 2904 2944 2957 2966 3007 3013 3036 3053", "structure_Å": "Ir1 0.00 0.00 1.98; C2 1.28 -2.49 3.51; H3 0.60 -3.22 3.05; H4 1.51 -2.81 4.54; H5 2.21 -2.50 2.91; N6 0.65 -1.19 3.50; C7 1.08 -0.13 4.20; C8 2.21 -0.11 5.17; H9 2.10 0.71 5.89; H10 2.30 -1.06 5.70; H11 3.16 0.06 4.62; N12 0.40 0.94 3.76; C13 0.78 2.32 4.00; H14 1.73 2.58 3.50; H15 0.00 2.97 3.60; H16 0.88 2.51 5.08; O17 -1.40 2.04 1.54; Ir(s) 1.45 -0.61 0.05; Ir(s) 0.02 1.87 0.11; Ir(s) -1.43 -0.65 0.06; Ir(s) -2.75 1.81 0.09"}}, "run_times": ["a search for a fragment's poses with the learned potential PET-MAD (113 atoms): 909 s on 16 vCPUs (AMD EPYC).", "a search for a step's saddles with the learned potential PET-MAD, 2 runs (113 atoms): 971 to 1,545 s each on 16 vCPUs (AMD EPYC).", "rev-vdW-DF2 search for a saddle and its ends in our DFT code, with the learned potential PET-MAD choosing the steps, 4 runs (113 atoms): 1,844 to 24,233 s each on 16 vCPUs (AMD EPYC, Intel Xeon).", "rev-vdW-DF2 relaxation of a slab in our DFT code (96 atoms): 58 s on 16 vCPUs (AMD EPYC).", "rev-vdW-DF2 single point on a slab in our DFT code, with a search for lower electronic states, 3 runs (96 to 113 atoms): 37 to 755 s each on 16 vCPUs (AMD EPYC, Intel Xeon).", "r²SCAN+rVV10 single point on a slab in our DFT code, with a search for lower electronic states, 2 runs (96 to 113 atoms): 276 to 527 s each on 16 vCPUs (AMD EPYC, Intel Xeon).", "optB88-vdW single point on a slab in our DFT code, with a search for lower electronic states, 2 runs (96 to 113 atoms): 70 to 93 s each on 16 vCPUs (AMD EPYC, Intel Xeon).", "RPBE single point on a slab in our DFT code, with a search for lower electronic states, 2 runs (96 to 113 atoms): 52 to 65 s each on 16 vCPUs (AMD EPYC).", "searches for saddles and their ends with a learned potential, and not DFT (113 atoms): 18 s on one shared H100.", "rev-vdW-DF2 force constants of an adsorbate by finite differences in our DFT code, 3 runs (113 atoms): 745 to 1,099 s each on 16 vCPUs (AMD EPYC)."]}